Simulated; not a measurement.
{"formula": "Mn5Ge2", "space_group": "Ibam", "property": "a calculation that gave no result", "of": {"calculation": "small strains"}, "method": {"name": "small strains, for the crystal as relaxed in r²SCAN", "program": "The DFT code for the ground state"}, "notes": ["The remaining notes are on the crystal's structure and ground state.", "r²SCAN can give a metal moments that are too large, or that the real one lacks, and can choose the wrong order.", "r²SCAN's large moments on Mn made several metals' volumes over 5% too large in our tests."], "caution": "The crystal's structure or ground state is in some doubt; see the notes after the results.", "structure": {"cell": {"a": 6.264, "b": 12.098, "c": 5.38}, "sites": [["Mn", "4a", 0, 0, 0.25], ["Mn", "8g", 0, 0.2313, 0.25], ["Mn", "8j", 0.1833, 0.4038, 0], ["Ge", "8j", 0.2243, 0.6186, 0]], "relaxed_in": "r²SCAN", "starting_structure": "a calculated one from the Materials Project"}, "ground_state": {"method": "r²SCAN", "program": "dft", "energy_above_hull_meV_per_atom": 0, "magnetic_order": "ferrimagnetic"}, "notes_on_the_results": {"notes": ["A strained cell's electrons did not reach self-consistency.", "The remaining notes are on the crystal's structure and ground state.", "Learned potentials relaxed some other structures of this formula and put them higher, and DFT didn't calculate them, so one may still be lower."]}, "run_times": {"this_calculation": ["r²SCAN relaxation in a fixed cell for the elastic constants, with its SCF unconverged, 4 runs (14 atoms, 11×11×11 k-mesh, spin-polarised): 15 to 33 min each on 16 vCPUs (AMD EPYC), summing to 92 min."]}}